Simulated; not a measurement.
{"formula": "CeEuCuTeSe2", "space_group": "Cmcm", "property": "orbital make-up of the electronic states", "method": {"name": "r²SCAN+rVV10, with Löwdin's projections of the states", "program": "our DFT code", "known_error": "In our tests on 61 crystals, our DFT code and VASP agreed within 0.05 eV on a centre and 1 point on a share nine times in ten, but another choice of orbitals often changes a share by 10 to 60% of itself, and typically moves a centre by 0.1 eV, or by 0.3 for an early metal's d and 0.7 for a metal's p."}, "notes": ["Our DFT code projects the states on free atoms' orbitals, made orthogonal by Löwdin's method, and our own script averages over energy, so counts and shares are approximate.", "A shell's centre is the mean energy of the middle 80% of its filled states, over all its element's atoms, and its marks are the means around their 10% and 90% points. Its count includes its share of the bonds, so a formally empty shell has one too.", "Energies are from the valence-band top, and states are counted down to −12 eV, or −17 for Ce 5d, Eu 5d, Te 5s, Te 5p and Se 4p. A shell may have gaps between its marks, so its centre is a mean and needn't be a level. Weight in a distant band can pull a mark far out, and the centre too.", "The shares of the highest filled and the lowest empty state are means over any states that are degenerate with them. Those within 0.3 eV can differ, since a flatter band nearby can outweigh that state.", "The rest of the states lies in shells that aren't named, such as most elements' outer s, or in no orbital, as between the atoms. Most metals' empty p shells aren't projected on, so their neighbours' counts and shares take in part of that weight.", "The d shells of Ce and Eu are wide enough to take in part of the neighbours' states, so their weight in the filled states can be too high.", "The remaining notes are on the crystal's structure and ground state.", "r²SCAN leaves the 4f electron of trivalent Ce at the Fermi level, which can make an insulator a metal. A partly filled 4f shell has several states in r²SCAN, and a calculation can end in one that is up to 0.1 eV per atom above the lowest. r²SCAN can make the volume of a compound of divalent Eu 5% too small.", "r²SCAN puts europium's filled 4f states too high, so the real gap may be much wider than r²SCAN's. The ground state leaves out spin–orbit coupling, which may narrow or close its gap.", "r²SCAN+rVV10 can choose the wrong magnetic order, or give one to a crystal that really has none."], "caution": "The crystal's structure or ground state is in some doubt; see the notes after the results.", "structure": {"cell": {"a": 4.187, "b": 13.638, "c": 11.587}, "sites": [["Ce", "4a", 0, 0, 0], ["Eu", "4c", 0, 0.2243, 0.25], ["Cu", "4c", 0, 0.5256, 0.25], ["Te", "4c", 0, 0.9082, 0.25], ["Se", "8f", 0, 0.3632, 0.5834]], "relaxed_in": "r²SCAN+rVV10", "starting_structure": "a calculated one from the Open Quantum Materials Database"}, "values": {"filled_shells": {"Ce 5d": {"electrons_per_atom": 1.9, "centre_eV": null, "lower_mark_eV": null, "upper_mark_eV": -1.8}, "Ce 4f": {"electrons_per_atom": 1.3, "centre_eV": -0.46, "lower_mark_eV": -2.3, "upper_mark_eV": -0.2}, "Eu 5d": {"electrons_per_atom": 1.4, "centre_eV": null, "lower_mark_eV": null, "upper_mark_eV": -1.9}, "Eu 4f": {"electrons_per_atom": 6.9, "centre_eV": -0.11, "lower_mark_eV": -0.2, "upper_mark_eV": -0.1}, "Cu 3d": {"electrons_per_atom": 9.8, "centre_eV": -2.96, "lower_mark_eV": -4.1, "upper_mark_eV": -1.7}, "Te 5s": {"electrons_per_atom": 1.6, "centre_eV": -11.85, "lower_mark_eV": -12.1, "upper_mark_eV": -10.4}, "Te 5p": {"electrons_per_atom": 4.6, "centre_eV": -3.42, "lower_mark_eV": -5.1, "upper_mark_eV": -1.6}, "Se 4p": {"electrons_per_atom": 4.6, "centre_eV": -3.5, "lower_mark_eV": -4.8, "upper_mark_eV": -1.9}}, "shares_within_0.3_eV_of_the_valence_band_top_percent": {"Eu 4f": 90, "Ce 4f": 8, "Ce 5d": 1}, "shares_within_0.3_eV_of_the_conduction_band_bottom_percent": {"Ce 5d": 35, "Eu 5d": 26, "Eu 4f": 14, "Ce 4f": 13, "Se 4p": 3, "Cu 3d": 3, "Te 5p": 2, "the rest": 4}, "shares_of_the_highest_filled_state_percent": {"Eu 4f": 89, "Te 5p": 6, "Cu 3d": 2, "Ce 4f": 2}, "shares_of_the_lowest_empty_state_percent": {"Ce 5d": 32, "Eu 4f": 28, "Eu 5d": 27, "Cu 3d": 4, "Se 4p": 2, "Ce 4f": 2, "Te 5p": 1, "the rest": 4}, "other_spins_edge_below_the_valence_band_top_eV": 0.96, "other_spins_edge_above_the_conduction_band_bottom_eV": 0.27, "top_and_bottom_have_opposite_spins": false}, "ground_state": {"method": "r²SCAN+rVV10", "program": "our DFT code", "energy_above_hull_meV_per_atom": 54, "magnetic_order": "ferromagnetic"}, "notes_on_the_results": {"notes": ["Part of Ce 5d lies far down, among the s bands, which pull its lower mark down to −11.0 eV, and can pull its centre too, which comes out at −4.04 eV, so neither is given as a value.", "Part of Eu 5d lies far down, among the s bands, which pull its lower mark down to −12.9 eV, and can pull its centre too, which comes out at −4.73 eV, so neither is given as a value.", "These states are calculated without spin–orbit coupling, which would split Ce 4f, Eu 4f, Se 4p and Te 5p, and could mix or swap the make-up of the band edges.", "The remaining notes are on the crystal's structure and ground state.", "A further run with spin–orbit coupling ended with markedly other moments than the ground state's, which may or may not be the coupling's doing."]}, "run_times": {"this_property": ["Our DFT code, r²SCAN+rVV10 single point with density of states (12 atoms, 147 k-points, 980-point k-mesh for the density of states, spin-polarised): 4.6 min on 16 vCPUs (Intel Xeon)."]}}